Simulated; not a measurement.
{"formula": "Hf2FeCoRh2Al2", "space_group": "P-4m2", "property": "plasma frequency and Fermi velocity", "method": {"name": "r²SCAN", "program": "The DFT code and BoltzTraP2 26.3.1", "known_error": "In our tests on 28 metals, its plasma frequencies missed the measured ones by 13% in the median and were mostly too high, most of all in the magnets Fe and FeSn, at 1.7 and 2.6 times the measured."}, "notes": ["BoltzTraP2 interpolated the bands from 231 irreducible k-points. The sums over the Fermi surface are at 300 K, without spin–orbit coupling. The plasma frequency is Drude's, unscreened. All electrons are taken to have one mean free path λ, which isn't calculated. Correlations that make electrons heavier are left out.", "These are the figures of the magnetic order that is given, and can change much with that order.", "The remaining notes are on the crystal's structure and ground state.", "r²SCAN puts the magnetic metals Cr, Fe and Co too low in energy beside many of their compounds, so one that has been made can seem unstable, most of all where that element is among its competing phases.", "r²SCAN can give a metal moments that are too large, or that the real one lacks, and can choose the wrong order."], "structure": {"cell": {"a": 4.343, "c": 6.15}, "sites": [["Hf", "2g", 0, 0.5, 0.2492], ["Fe", "1a", 0, 0, 0], ["Co", "1c", 0.5, 0.5, 0.5], ["Rh", "1b", 0.5, 0.5, 0], ["Rh", "1d", 0, 0, 0.5], ["Al", "2g", 0, 0.5, 0.7501]], "relaxed_in": "r²SCAN", "starting_structure": "a calculated one from the Open Quantum Materials Database"}, "values": {"plasma_frequency_eV": 2.53, "rms_fermi_velocity_1e5_m_per_s": 4.71, "resistivity_times_mean_free_path_1e-16_ohm_m2": 37.3, "lowest_plasma_frequency_eV": 2.51, "highest_plasma_frequency_eV": 2.55, "resistivity_times_mean_free_path_along_best_axis_1e-16_ohm_m2": 36.4, "resistivity_times_mean_free_path_along_worst_axis_1e-16_ohm_m2": 37.8}, "ground_state": {"method": "r²SCAN", "program": "dft", "energy_above_hull_meV_per_atom": 31, "magnetic_order": "antiferromagnetic"}, "notes_on_the_results": {"notes": ["The plasma frequency is 2.51 eV in the ab plane and 2.55 along c, with a root mean square of 2.53. On their own k-mesh, these sums have 0.16 states per eV and atom at the Fermi level.", "The resistivity times λ is 37.8 × 10⁻¹⁶ Ω m² in the ab plane and 36.4 along c, with a harmonic mean of 37.3."]}, "run_times": {"this_property": ["r²SCAN single point with band energies, 5 runs (16 atoms, 384 k-points, spin-polarised): from 36 s (bands at 45 k-points) to 2.4 min (bands at 231 k-points) on 16 vCPUs (AMD EPYC), summing to 8.2 min.", "BoltzTraP2, band interpolation and Boltzmann transport, 3 runs (16 atoms, 16 bands): from 6 s (100 irreducible k-points) to 7 s (231 irreducible k-points) on 4 vCPUs (AMD EPYC), summing to 20 s.", "Together these used 2.2 vCPU-hours."]}}